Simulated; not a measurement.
{"formula": "Cr3B4", "space_group": "Immm", "property": "vacancy", "of": {"defect": "Cr vacancy", "site": ["Cr", "2a", 0, 0, 0], "charge": 0}, "method": {"name": "r²SCAN supercell, relaxed in a fixed cell", "program": "dft", "known_error": "In 25 pure metals the vacancy's energy was 0.3 eV from the measured one on average and up to 1.1 eV off; no alloy or metallic compound was checked, and of magnetic compounds only two oxides, whose O vacancies were 0.3 and 0.9 eV too high."}, "notes": ["It is in an antiferromagnetic supercell of 84 atoms that repeats every 9.1 Å.", "In the compound the chemical potential of Cr is at most its element's, and wherever it is lower, the vacancy costs less by as much.", "An element's sites are numbered in the order in which the structure lists them.", "The remaining notes are on the crystal's structure and ground state.", "r²SCAN puts the magnetic metals Cr, Fe and Co too low in energy beside many of their compounds, so one that has been made can seem unstable, most of all where that element is among its competing phases.", "r²SCAN can give a metal moments that are too large, or that the real one lacks, and can choose the wrong order."], "caution": "The crystal's structure or ground state is in some doubt; see the notes after the results.", "structure": {"cell": {"a": 2.913, "b": 3.066, "c": 12.849}, "sites": [["Cr", "2a", 0, 0, 0], ["Cr", "4j", 0.5, 0, 0.1853], ["B", "4i", 0, 0, 0.4337], ["B", "4j", 0.5, 0, 0.3592]], "relaxed_in": "r²SCAN", "starting_structure": "a measured one from the Crystallography Open Database"}, "values": {"formation_energy_with_its_atom_put_in_its_element_eV": 2.09, "the_same_with_no_atom_moved_eV": 2.19, "element_as": "antiferromagnetic bcc Cr (space group Im-3m)", "change_of_net_moment_muB": 1.4}, "ground_state": {"method": "r²SCAN", "program": "dft", "energy_above_hull_meV_per_atom": 11, "magnetic_order": "antiferromagnetic"}, "notes_on_the_results": {"notes": ["Of the sites that DFT relaxed, the cheapest is Cr1.", "Relaxing moves the nearest atoms: 12 B by 0.01 Å inwards on average.", "A learned potential (PET-OMat) gave DFT its first guesses, and found no other low minimum by pushing the atoms around this vacancy. Also relaxed: Cr2, 0.27 eV higher (its largest move is B's 0.07 Å). That comparison is only on the relaxation's coarser k-points.", "The remaining notes are on the crystal's structure and ground state.", "In its magnetic order, a distortion strains the crystal by up to 0.5%, which is averaged out in the structure that is given."]}, "run_times": {"this_property": ["The learned potential PET-OMat, relaxations of a supercell with a vacancy (83 atoms, 2 defect positions): 46 s on 16 vCPUs (AMD EPYC).", "r²SCAN relaxation in a fixed cell, 3 runs (24 k-points, spin-polarised): from 61 s (84 atoms, 4 steps) to 4.0 min (83 atoms, 7 steps) on 16 vCPUs (AMD EPYC), summing to 6.2 min.", "r²SCAN single point, 5 runs (spin-polarised): from 15 s (14 atoms, 144 k-points) to 4.0 min (83 atoms, 216 k-points) on 16 vCPUs (AMD EPYC), summing to 8.9 min.", "Together these used 4.2 vCPU-hours.", "Its runs, timed or not, include those on the perfect crystal, but not any shared ones behind its element's energy."]}}